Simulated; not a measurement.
{"formula": "Sr3Ta2O7", "space_group": "I4/mmm", "property": "optical response and colour of a metal", "method": {"name": "r²SCAN", "program": "dft", "known_error": "In our tests on 21 metals, its reflectance near 633 nm missed the measured one by 4 percentage points in the median, but by 19 to 28 in copper, TiN and AuAl₂, and in an earlier test by 38 in VN."}, "notes": ["The spectrum is that of independent particles, without local fields or spin–orbit coupling. The free electrons' damping isn't calculated, but taken as 0.1 eV. The transitions between bands are smeared by 0.1 eV, and their lifetimes, which would smooth peaks and dips, are left out.", "A reflectance is a flat surface's at normal incidence, and the colour is that of its mirror reflection in daylight. They and ε are means over polarisations. The film is free-standing and has that mean ε, and the sunlight is AM1.5G. The sphere is far smaller than the wavelength, and a value for a range is a mean over photon energy. The dip is the lowest clear local minimum from 390 to 750 nm, and its place is only rough.", "The lowest plasmon is taken as the first energy at which ε₁ rises through zero with an ε₂ under 2, or under 5 if that zero is sharp. The strongest peak of energy loss can lie far higher."], "values": {"unscreened_plasma_energy_of_free_electrons_eV": 3.61, "least_unscreened_plasma_energy_over_polarisations_eV": 0.95, "polarisation_of_plasmon_and_onset": "across c", "lowest_plasmon_eV": 2.25, "interband_onset_eV": null, "width_of_clear_window_above_plasmon_eV": 0.32, "reflectance_percent": {"450 nm": 4, "550 nm": 16, "633 nm": 66, "650 nm": 65}, "permittivity_at_633_nm": {"ε1": -1.7, "ε2": 0.95}, "dip_in_reflectance": {"wavelength_nm": 510, "reflectance_percent": 1}, "interband_ε2": {"0.5 eV": 1.5, "0.75 eV": 5.1, "1 eV": 16, "1.25 eV": 8.3, "1.5 eV": 2.4, "2 eV": 0.65, "3 eV": 0.31, "5 eV": 1.1}, "plasmonic_quality_−ε1/ε2_at_633_nm": 1.8, "colour_CIELAB": {"L*": 61, "a*": 44, "b*": 66, "C*": 79}, "sunlight_absorbed_by_an_opaque_piece_percent": 46, "daylight_through_a_10_nm_film_percent": 94, "width_of_hyperbolic_range_eV": 0.6, "absorption_of_a_small_sphere_in_water_um2_per_um3": {"400 to 700 nm": 23, "700 to 1350 nm": 30}, "mean_interband_ε2_from_800_to_2500_nm": 7.4}, "structure": {"cell": {"a": 4.017, "c": 20.736}, "sites": [["Sr", "2a", 0, 0, 0], ["Sr", "4e", 0, 0, 0.1864], ["Ta", "4e", 0, 0, 0.4025], ["O", "2b", 0, 0, 0.5], ["O", "4e", 0, 0, 0.303], ["O", "8g", 0, 0.5, 0.0969]], "relaxed_in": "r²SCAN", "starting_structure": "a calculated one from the Alexandria database"}, "ground_state": {"method": "r²SCAN", "program": "dft", "energy_above_hull_meV_per_atom": 78, "magnetic_order": "none"}, "notes_on_the_results": {"notes": ["The free electrons' plasma energy is 3.61 eV (4.4 across c and 0.9 along c). The plasmon is given for light polarised across c, where the crystal conducts best. With the transitions between bands, the lowest plasmon lies at 2.25 eV, where that polarisation's ε₁ rises through zero and ε₂, with the free electrons' part, is 0.56. By axis, the lowest plasmons are: 2.25 eV across c and 2.22 eV (a zero at 0.20 eV is too damped) along c.", "Up to 8 eV, the mean ε₂ of the transitions between bands has local peaks of 17 at 1.0 eV, 0.83 at 2.6 eV and 4.7 at 6.6 eV. For light polarised across c, the ε₂ of the transitions between bands is already over 1 at 0.3 eV, the lowest energy that is looked at, so no onset is given. But it falls under 1 higher up. Counting only energies below 5 eV, it stays there longest from 2.74 eV, and that stretch ends at 4.31 eV. It stays under 1 from the plasmon up to 2.56 eV, which is a clear window of 0.32 eV.", "At 633 nm, by axis, ε is −1.6 + 1.4i across c and −2.0 + 0.12i along c. Depending on the polarisation, it reflects 51% across c and 95% along c, a contrast of 43 points by the unrounded values.", "Between 0.5 and 5 eV, a small sphere of it in water absorbs with its most prominent peak at 1.84 eV, where its cross-section for each volume is 384 μm² per μm³ and ε is −3.6 + 0.18i for the polarisation that absorbs most. The sphere's plasmon needs ε₁ near −3.5 and a small ε₂.", "From 0.3 eV, the lowest energy that is looked at, to 0.90 eV the crystal is hyperbolic: ε₁ is negative for one polarisation and positive for another, and in both larger in size than ε₂. The loss matters least at 0.58 eV, where ε is −52 + 10i across c and 24 + 4.7i along c. Its upper end is set by the positive ε₁, and just beyond it ε is 31 + 31i along c."]}, "run_times": {"this_property": ["r²SCAN single point with independent-particle optics (12 atoms, 512 k-points, 78 empty bands): 13 min on 4 vCPUs (AMD EPYC)."]}}